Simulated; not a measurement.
{"formula": "CuMgF6", "space_group": "P312", "property": "refractive index and optical absorption", "method": {"name": "r²SCAN by independent particles, moved to HSE06's gap, without excitons, local fields, phonons or spin–orbit coupling", "program": "dft", "known_error": "We have no test on magnets, and in our tests on 54 other crystals with direct gaps over 1.2 eV, it missed the refractive index measured below the gap by 3% on average."}, "notes": ["HSE06 can hold up moments and open a false gap in a compound of more than divalent copper that is really a metal.", "The onsets share the error of HSE06's gap. In our tests on 44 magnetic insulators of 3d metals, HSE06 missed the measured gap, mostly an edge of absorption, by 0.7 eV on average, and was usually too wide.", "Coordinates of k are in the reciprocal axes of the conventional cell.", "The remaining notes are on the crystal's structure and ground state.", "r²SCAN can choose the wrong magnetic order, or give one to a crystal that really has none."], "caution": "Some of these results are doubtful; see the notes after them.", "structure": {"cell": {"a": 4.725, "c": 4.505}, "sites": [["Cu", "1a", 0, 0, 0], ["Mg", "1d", "1/3", "2/3", 0.5], ["F", "6l", 0.0008, 0.3137, 0.2362]], "relaxed_in": "r²SCAN", "starting_structure": "a calculated one from the Alexandria database"}, "values": {"refractive_index_at_long_wavelengths": 2.03, "electronic_permittivity": 4.13, "refractive_index_at_589_nm": 2.25, "refractive_index_at_589_nm_by_polarisation": {"across c": 2.37, "along c": 2.0}, "birefringence_at_long_wavelengths": 0.158, "birefringence_at_589_nm": 0.386, "abbe_number": null, "onset_of_direct_absorption_at_1_per_μm_eV": 1.82, "onset_above_band_gap_eV": 0.12, "onset_of_direct_absorption_at_10_per_μm_eV": 1.99, "direct_absorption_at_589_nm_per_μm": 25, "efficiency_of_an_ideal_solar_cell_0.5_μm_thick_by_direct_absorption_percent": 22.5}, "ground_state": {"method": "r²SCAN", "program": "dft", "energy_above_hull_meV_per_atom": 103, "magnetic_order": "ferromagnetic"}, "notes_on_the_results": {"notes": ["Every transition is moved up by 1.55 eV, which makes the least direct gap 1.80 eV, as in HSE06. The band gap in HSE06 is 1.71 eV, and without phonons nothing is absorbed between the two.", "The transition across r²SCAN's least direct gap, at a point near k = (0.17, 0.17, 0.34), is forbidden or nearly so: its Kane energy 2|p|²/m is under 0.01 eV. No transition at that point up to 3.0 eV higher has a mean Kane energy of 1 eV.", "The polarisations' onsets lie close together: their spread, from where one reaches 1 per μm to where all do, is 0.02 eV.", "Up to 9 eV, the mean ε₂, smoothed by 0.1 eV, has peaks of 3.1 at 2.1 eV, 4.7 at 3.6 eV, 4.7 at 5.5 eV and 4.9 at 6.1 eV.", "Light of 589 nm lies above the direct gap, so the index there is the real part of a complex one, which we haven't tested and which can change fast with the wavelength. The mean index doesn't rise from 656 nm to 486, where it is 2.62 and 2.43, so it has no Abbe number.", "Sunlight (AM1.5G) offers 22.3 mA/cm² above the band gap of 1.71 eV, of which a film 500 nm thick on a mirror, with no reflection at its front, absorbs 17.4 by direct transitions. With only the radiative loss of a perfect absorber with that gap, a film's efficiency would be 22.5%. That is as uncertain as the absorption near the edge.", "The shift exceeds the gap that it corrects, so the strength of the absorption near the edge is uncertain. Where that absorption is strong, the index is uncertain too, even at long wavelengths. In a magnet one shift for all transitions is crude, and those within an ion's own shell, which colour many such crystals, are missing. Its magnetic order, with its orbitals, has less symmetry than the given structure, and so adds to any difference between polarisations. Domains, or warmth, would average that part out.", "The order of its spins splits polarisations that the given structure makes alike, so the spread of the onsets is unsure, and the birefringence may owe something to that order.", "The remaining notes are on the crystal's structure and ground state.", "A distortion to a lower symmetry strains the crystal by up to 2.1% and shifts atoms by up to 0.06 Å, which is averaged out in the structure that is given.", "Without a U, the gap in r²SCAN of a compound with moments on an open d shell can be several times too narrow."]}, "run_times": {"this_property": ["HSE06 single point with band energies (8 atoms, 90 k-points, bands at 8 k-points, spin-polarised): 29 s on 16 vCPUs (AMD EPYC).", "r²SCAN single point with independent-particle optics (8 atoms, 448 k-points, 224-point k-mesh for the optics, 58 bands, k·p interpolation between the k-points, spin-polarised): 24 s on 16 vCPUs (AMD EPYC).", "r²SCAN single point with independent-particle optics (8 atoms, 448 k-points, 1 k-point for the optics, 10 empty bands, spin-polarised): 29 s on 16 vCPUs (AMD EPYC).", "Together these used 22 vCPU-minutes."]}}